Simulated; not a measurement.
{"formula": "MgHf3Ni8", "space_group": "R3m", "property": "relaxed structure and formation energy", "method": {"name": "r²SCAN", "program": "dft", "known_error": "On alloys and other crystals with few anions or none in our tests, it missed measured formation enthalpies by 0.05 eV per atom and volumes by 1.5% on average. Its competing phases and elements may have used any of our builds. Put on one zero, their energies agreed within 0.13 meV per atom in nine of ten, but about one magnetic run in fifty ended in another state."}, "notes": ["A learned potential took the relaxation's first steps, and DFT finished it. No distortion of lower symmetry was looked for, except any that an order of spins or orbitals brings, so the crystal may be unstable against one.", "The values with spin–orbit coupling rest on a further run, with no atom moved. All the others leave it out.", "The hull is built from a list of measured and predicted phases of these elements, in the same method. Most of those were relaxed by a learned potential and then loosely by DFT, which in a few left the potential's cell as it was.", "In our tests the cohesive energies of 22 transition metals missed by 0.4 eV per atom on average, and a compound carries its elements' errors in proportion.", "The states at the Fermi level are averaged over about 0.1 eV.", "A label such as Hf1 counts that element's sites, in the structure's order.", "Our list of phases has no other structure of this formula, so none was compared."], "values": {"formation_energy_eV_per_atom": -0.429, "energy_above_hull_meV_per_atom": 30, "cohesive_energy_eV_per_atom": 5.26, "band_gap_eV": 0.0, "states_at_fermi_level_per_eV_per_atom": 0.54, "unenhanced_sommerfeld_coefficient_mJ_per_K2_per_mol_of_atoms": 1.27, "density_g_per_cm3": 10.77, "volume_Å3_per_atom": 13.23, "magnetic_order": "none", "formation_energy_with_spin_orbit_eV_per_atom": -0.432, "band_gap_with_spin_orbit_eV": 0.0, "states_at_fermi_level_with_spin_orbit_per_eV_per_atom": 0.54, "dimensions_of_bonding": 3, "is_polar": true, "nearest_neighbours_Å": {"Ni–Ni": 2.39, "Hf–Ni": 2.76, "Mg–Ni": 2.79}, "neighbours": {"Mg": "12 Ni (3 at 2.79, 3 at 2.81 and 6 at 2.88 Å) and 4 Hf (3 at 2.90 and 1 at 2.92 Å)", "Hf1": "12 Ni (6 at 2.76, 3 at 2.85 and 3 at 2.91 Å), 1 Mg at 2.92 Å and 3 Hf at 3.02 Å", "Hf2": "12 Ni (6 at 2.78, 3 at 2.84 and 3 at 2.87 Å) and 4 Hf (1 at 2.99 and 3 at 3.02 Å)", "Hf3": "12 Ni (3 at 2.76, 3 at 2.81 and 6 at 2.90 Å), 3 Mg at 2.90 Å and 1 Hf at 2.99 Å", "Ni1": "6 Ni (3 at 2.41 and 3 at 2.44 Å), 3 Hf at 2.81 Å and 3 Mg at 2.81 Å [icosahedron]", "Ni2": "6 Ni (3 at 2.40 and 3 at 2.41 Å) and 6 Hf (3 at 2.84 and 3 at 2.85 Å) [icosahedron]", "Ni3": "6 Ni (2 at 2.39, 2 at 2.41 and 2 at 2.43 Å), 4 Hf (3 at 2.76 and 1 at 2.87 Å) and 2 Mg at 2.88 Å [icosahedron]", "Ni4": "6 Ni at 2.39 to 2.44 Å, 5 Hf (2 at 2.78, 2 at 2.90 and 1 at 2.91 Å) and 1 Mg at 2.79 Å [icosahedron]"}, "lowest_mixture_of_other_formulas": [{"formula": "HfNi3", "space_group": "P6_3/mmc", "share_of_atoms": 0.833, "formation_energy_eV_per_atom": -0.501}, {"formula": "HfNi", "space_group": "Cmcm", "share_of_atoms": 0.083, "formation_energy_eV_per_atom": -0.5, "structure_is_from": "the Materials Project"}, {"formula": "Mg", "share_of_atoms": 0.083}], "energy_above_that_mixture_meV_per_atom": 30}, "structure": {"cell": {"a": 4.82, "c": 23.666}, "sites": [["Mg", "3a", 0, 0, 0], ["Hf", "3a", 0, 0, 0.1232], ["Hf", "3a", 0, 0, 0.5062], ["Hf", "3a", 0, 0, 0.6326], ["Ni", "3a", 0, 0, 0.3162], ["Ni", "3a", 0, 0, 0.8157], ["Ni", "9b", 0.1651, 0.8349, 0.3997], ["Ni", "9b", 0.1677, 0.8323, 0.8981]], "relaxed_in": "r²SCAN", "before_relaxation": {"source": "a guess, made by putting other elements into a known structure and scaling its cell", "space_group": "R3m", "cell": {"a": 4.865, "c": 23.94}, "sites": [["Mg", "3a", 0, 0, 0], ["Hf", "3a", 0, 0, 0.1225], ["Hf", "3a", 0, 0, 0.5066], ["Hf", "3a", 0, 0, 0.6332], ["Ni", "3a", 0, 0, 0.3164], ["Ni", "3a", 0, 0, 0.8162], ["Ni", "9b", 0.1652, 0.8348, 0.3997], ["Ni", "9b", 0.1676, 0.8324, 0.8985]]}}, "notes_on_the_results": {"notes": ["The formation energy is relative to hcp Mg, hcp Hf and ferromagnetic fcc Ni.", "No lower state came from starting with parallel spins."]}, "run_times": {"relaxation_and_ground_state": ["The learned potential PET-OMat, first guess at the structure, which DFT may not use (12 atoms): 11 s on 4 vCPUs (AMD EPYC).", "r²SCAN single point, 5 runs (12 atoms): from 12 s (242 k-points, light settings) to 62 s (242 k-points, spin-polarised, light settings) on 4 vCPUs (AMD EPYC), summing to 2.4 min.", "r²SCAN relaxation (12 atoms, 256 k-points, 4 steps): 19 s on 16 vCPUs (AMD EPYC).", "r²SCAN single point with band energies (12 atoms, 256 k-points, bands at 154 k-points): 23 s on 16 vCPUs (Intel Xeon).", "r²SCAN single point with density of states (12 atoms, 108 k-points, 864-point k-mesh for the density of states): 21 s on 4 vCPUs (AMD EPYC).", "r²SCAN+SOC single point with density of states (12 atoms, 108 k-points, 864-point k-mesh for the density of states): 24 s on 16 vCPUs (AMD EPYC).", "Together these used 29 vCPU-minutes."]}}